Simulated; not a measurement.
{"formula": "Ba5Ti2N6", "space_group": "P-1", "property": "Seebeck coefficient against doping and temperature", "of": {"carriers": "electrons"}, "method": {"name": "Boltzmann equation at a constant relaxation time, on r²SCAN's bands with spin–orbit coupling", "program": "The DFT code and BoltzTraP2 26.3.1", "known_error": "In our only tests with gaps over 1 eV in r²SCAN, on three oxides and TiCoSb, whose gaps reach 2.2 eV, it fell short of all 14 measured coefficients, typically by a third. Our checks add no k-points between the lines that a note describes, so a value can occasionally be off by several times what they show, above all where many bands cross near an edge, as in a supercell."}, "notes": ["Each mass is that of one parabolic band with as many electrons and the same conductivity or Seebeck coefficient.", "The values without an axis are for grains of all orientations side by side. In so low a symmetry the axes are the conductivity's principal ones, which are found anew at each doping and temperature.", "While one sign of carrier conducts, the coefficient depends on how the relaxation time changes with energy, and not on its length. The second set of values has scattering in proportion to the density of states, which in doped crystals missed measurements by more, nearly always falling short, and sometimes had the wrong sign.", "The highest power factor is sought among the dopings of 10¹⁷ to 10²¹ per cm³ that give the coefficient the carriers' own sign, and leave the Fermi level within 0.5 eV of the gap.", "Doping only moves the Fermi level in the static crystal's bands, which is crude at 10²¹ per cm³. Phonon drag and polarons are left out, and whether the crystal can be so doped or so heated isn't calculated.", "The remaining notes are on the crystal's structure and ground state.", "The gap in r²SCAN is typically 20 to 30% too narrow, by our tests."], "structure": {"cell": {"a": 6.546, "b": 9.455, "c": 9.835, "alpha": 106.36, "beta": 101.71, "gamma": 108.93}, "sites": [["Ba", "2i", 0.0369, 0.224, 0.047], ["Ba", "2i", 0.1588, 0.3626, 0.446], ["Ba", "2i", 0.1934, 0.4834, 0.8593], ["Ba", "2i", 0.2071, 0.9464, 0.3973], ["Ba", "2i", 0.4248, 0.0906, 0.8753], ["Ti", "2i", 0.4452, 0.6529, 0.3081], ["Ti", "2i", 0.469, 0.7426, 0.7081], ["N", "2i", 0.2331, 0.7453, 0.795], ["N", "2i", 0.2432, 0.6623, 0.1491], ["N", "2i", 0.2548, 0.1986, 0.6659], ["N", "2i", 0.2632, 0.0665, 0.1767], ["N", "2i", 0.3746, 0.7175, 0.4964], ["N", "2i", 0.4557, 0.4369, 0.2734]], "relaxed_in": "r²SCAN", "starting_structure": "a calculated one from the Materials Project"}, "values": {"net_doping_per_cm3": [1e+18, 1e+19, 1e+20, 1e+21], "seebeck_coefficient_microvolt_per_K": {"300 K": [-507, -311, -133, -33], "600 K": [-596, -399, -208, -67], "900 K": [-651, -453, -259, -97]}, "seebeck_coefficient_with_scattering_by_density_of_states_microvolt_per_K": {"300 K": [-460, -265, -93, 3], "600 K": [-542, -345, -156, -7], "900 K": [-590, -392, -198, -28]}, "seebeck_coefficient_by_axis_microvolt_per_K": {"best conducting": {"300 K": [-508, -312, -135, -31], "600 K": [-600, -402, -212, -61], "900 K": [-652, -454, -259, -90]}, "second": {"300 K": [-507, -311, -133, -40], "600 K": [-600, -402, -213, -76], "900 K": [-657, -459, -266, -100]}, "third": {"300 K": [-503, -306, -127, -13], "600 K": [-579, -381, -188, -65], "900 K": [-634, -436, -243, -113]}}, "conductivity_over_relaxation_time_1e18_per_ohm_m_s": {"300 K": [0.026, 0.26, 2.5, 17], "600 K": [0.024, 0.23, 2.3, 16], "900 K": [0.02, 0.2, 2.0, 14]}, "conductivity_over_relaxation_time_by_axis_1e18_per_ohm_m_s": {"best conducting": {"300 K": [0.035, 0.35, 3.4, 27], "600 K": [0.032, 0.32, 3.1, 24], "900 K": [0.028, 0.28, 2.7, 20]}, "second": {"300 K": [0.028, 0.28, 2.7, 21], "600 K": [0.026, 0.26, 2.5, 20], "900 K": [0.023, 0.23, 2.2, 17]}, "third": {"300 K": [0.015, 0.15, 1.4, 5.1], "600 K": [0.012, 0.12, 1.2, 5.7], "900 K": [0.0099, 0.098, 0.92, 5.8]}}, "undoped_seebeck_coefficient_microvolt_per_K": {"900 K": -720}, "undoped_seebeck_coefficient_with_scattering_by_density_of_states_microvolt_per_K": {"900 K": -999}, "undoped_seebeck_coefficient_by_axis_microvolt_per_K": {"best conducting": {"900 K": -769}, "second": {"900 K": -723}, "third": {"900 K": -584}}, "undoped_conductivity_over_relaxation_time_1e18_per_ohm_m_s": {"900 K": 0.00012}, "undoped_conductivity_over_relaxation_time_by_axis_1e18_per_ohm_m_s": {"best conducting": {"900 K": 0.00017}, "second": {"900 K": 0.00014}, "third": {"900 K": 6.4e-05}}, "undoped_carriers_of_each_sign_per_cm3": {"900 K": 5100000000000000.0}, "fermi_level_above_the_conduction_band_bottom_eV": {"300 K": [-0.09, -0.03, 0.06, 0.28], "600 K": [-0.23, -0.11, 0.02, 0.26], "900 K": [-0.4, -0.22, -0.03, 0.23]}, "conductivity_mass_in_electron_masses": {"300 K": [1.1, 1.1, 1.1, 1.6], "600 K": [1.2, 1.2, 1.2, 1.7], "900 K": [1.4, 1.4, 1.4, 2.0]}, "seebeck_mass_in_electron_masses": {"300 K": [1.1, 1.1, 1.1, 1.1], "600 K": [1.1, 1.1, 1.1, 1.1], "900 K": [1.1, 1.1, 1.1, 1.2]}, "highest_power_factor_over_relaxation_time_1e10_W_per_m_K2_s": {"300 K": 4.4, "600 K": 11, "900 K": 17}, "doping_at_that_power_factor_per_cm3": {"300 K": 9e+19, "600 K": 2e+20, "900 K": 4e+20}, "seebeck_coefficient_at_that_power_factor_microvolt_per_K": {"300 K": -140, "600 K": -152, "900 K": -162}, "gap_of_these_bands_eV": 1.82}, "ground_state": {"method": "r²SCAN", "program": "dft", "energy_above_hull_meV_per_atom": 0, "magnetic_order": "none"}, "notes_on_the_results": {"notes": ["The bands have a gap of 1.82 eV, against a gap of 1.82 eV without spin–orbit coupling.", "Within 0.3 eV of their bottom, the conduction bands have minima at the zone-boundary point k = (0.5, 0, 0) (one valley) and at Γ (one valley, 0.28 eV higher). Here k is in the reciprocal axes of the conventional cell. Valleys with a barrier of under 15 meV between them count as one. Where two bands cross, the interpolation can make the crossing look like a valley.", "The sums count the calculated bands' states within 1.2 eV of the band edges, with BoltzTraP2's limit on the Fermi function's argument (fd._FD_XMAX) set to 60. For the second set, our script finds the mean squared velocity at each energy in bins of 0.005 meV, on up to eight randomly shifted k-meshes.", "BoltzTraP2 interpolated the bands from 1,124 k-points that symmetry leaves distinct, and misses further points near the edges by about 1 meV. The crystal's lattice planes lie up to 8.9 Å apart, so each k-point near a band edge was put on a line of 16 across the zone, at right angles to those planes. As a check, the sums were repeated with lines of half as many, and with a Fourier series that is smoother from one line to the next, each time with other random shifts. That changes the given tables of Seebeck coefficients and conductivities by 3% or less, with a coefficient's size taken as at least 86 μV/K and at most 500.", "The undoped values hang on the gap, and the coefficient above all on the assumption that electrons and holes have the same relaxation time. At 900 K they hold only for a perfect crystal, since a real one's defects can outnumber so few carriers. At 300 and 600 K so few carriers cross the gap that they aren't given."]}, "run_times": {"this_property": ["r²SCAN+SOC single point with band energies, 3 runs (26 atoms, 24 k-points): from 50 s (bands at 42 k-points) to 2.1 min (bands at 97 k-points) on 16 vCPUs (AMD EPYC), summing to 4.7 min.", "r²SCAN+SOC single point with band energies, 5 runs (26 atoms, 24 k-points): from 2.6 min (bands at 187 k-points) to 7.2 min (bands at 186 k-points) on 16 vCPUs (Intel Xeon), summing to 24 min.", "BoltzTraP2, band interpolation and Boltzmann transport, 3 runs (26 atoms, 25 bands): from 25 s (564 irreducible k-points) to 32 s (1,124 irreducible k-points) on 4 vCPUs (AMD EPYC), summing to 89 s.", "BoltzTraP2, band interpolation and search for valleys (26 atoms, 25 bands, 196 irreducible k-points): 2 s on 4 vCPUs (AMD EPYC).", "Together these used 7.8 vCPU-hours."]}}